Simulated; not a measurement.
{"formula": "BaNi2Ir", "space_group": "R-3m", "property": "Bader charges", "method": {"name": "r²SCAN, with Bader's analysis of the density", "program": "our DFT code", "known_error": "In our tests on over 100 crystals, our DFT code's and VASP's mean charges of an element differed by 0.01 e in the median, and by about 0.3 e at most, in perchlorates, where our DFT code's match a calculation with all the electrons."}, "notes": ["A Bader charge is not an oxidation state: in a salt it's usually smaller, and in an alloy it also counts how the atoms share the space.", "Our own script averages the atoms' charges, and gives any maximum of the density on a bond between two like atoms of a non-metal or metalloid to those atoms.", "Electrons between the atoms, as in an electride, count as an atom's unless the density has a maximum there.", "The values leave out spin–orbit coupling.", "The remaining notes are on the crystal's structure and ground state.", "The magnetic orders were compared without spin–orbit coupling, which is strong on Ir, and can change which is lowest."], "caution": "The crystal's structure or ground state is in some doubt; see the notes after the results.", "structure": {"cell": {"a": 4.202, "c": 16.267}, "sites": [["Ba", "3a", 0, 0, 0], ["Ni", "6c", 0, 0, 0.1803], ["Ir", "3b", 0, 0, 0.5]], "relaxed_in": "r²SCAN", "starting_structure": "a calculated one from the Alexandria database"}, "values": {"mean_charges_e": {"Ba": 1.26, "Ni": -0.17, "Ir": -0.92}, "mean_basin_volumes_Å3": {"Ba": 27.5, "Ni": 14.9, "Ir": 25.6}}, "ground_state": {"method": "r²SCAN", "program": "our DFT code", "energy_above_hull_meV_per_atom": 26, "magnetic_order": "ferromagnetic", "kind_of_order_is_decided_in_this_method": false}, "notes_on_the_results": {"notes": ["The remaining notes are on the crystal's structure and ground state.", "The magnetic order is undecided, since the lowest states are too close to rank with confidence. DFT often gives a metal weak moments that the real one lacks, so this one's may not be real."]}, "run_times": {"this_property": ["Our DFT code, r²SCAN single point with Bader charges (4 atoms, 2,704 k-points, spin-polarised): 37 s on 16 vCPUs (AMD EPYC)."]}}